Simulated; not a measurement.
{"formula": "InGaVF6", "space_group": "P312", "property": "surface energy and band edges", "of": {"face": "(0 0 0 1)", "termination": "half a plane of In, with 3 F at 1.90 Å beneath it as cut"}, "method": {"name": "r²SCAN+U (U = 1 eV on V) on a slab, with HSE06 for the band edges that are marked so", "program": "dft", "known_error": "Magnets with a gap are untested, and on ten faces of other crystals ionisation energies were on average 0.8 eV too low in r²SCAN and 0.4 eV off in HSE06, and up to 1.7 and 1.1 too low. No slab in those tests had a U."}, "notes": ["The slab was started in the crystal's magnetic order, and no other was tried at the face.", "The moments are sizes, for each element's outermost atoms, however deep those lie. Each is within a sphere whose radius is about 0.4 of its atom's shortest bond, so a change in that bond at the face changes the value by that alone.", "The cut leaves half of one plane on each side, and a face that ends in a whole plane can have very different values.", "The cut breaks 12.1 In–F (2.75 Å) bonds per nm², for the two new faces together.", "With a U, the d or f electrons at a face may have several states, and no other was sought.", "The slab is bare and stoichiometric. A learned potential (PET-OMat) chose its cut and starting positions, from which r²SCAN+U relaxed it, with its middle held. A reconstruction may have been missed.", "The remaining notes are on the crystal's structure and ground state.", "In our tests on five chlorides and bromides, the gap in r²SCAN with a U was up to 1.5 eV too narrow. We have tested no fluoride, whose gap may be several eV too narrow.", "r²SCAN+U can choose the wrong magnetic order, or give one to a crystal that really has none."], "caution": "Some of these results are doubtful; see the notes after them.", "values": {"surface_energy_J_per_m2": 0.11, "ionisation_energy_eV": 4.34, "electron_affinity_eV": 2.12, "ionisation_energy_hse06_eV": 4.9, "electron_affinity_hse06_eV": 1.71, "gap_at_face_eV": 2.22, "tensile_surface_stress_averaged_over_directions_N_per_m": 0.2, "outer_atoms_move_out_from_slab_middle_A": {"In": -0.42}, "moment_within_spheres_of_topmost_atoms_μB": {"V": 2.27}, "their_moment_within_spheres_in_the_crystal_μB": {"V": 2.29}}, "structure": {"cell": {"a": 5.356, "c": 5.915}, "sites": [["In", "1a", 0, 0, 0], ["Ga", "1d", "1/3", "2/3", 0.5], ["V", "1f", "2/3", "1/3", 0.5], ["F", "6l", 0.0262, 0.384, 0.3212]], "relaxed_in": "r²SCAN+U (U = 1 eV on V)", "starting_structure": "a calculated one from the Alexandria database", "slab": {"atoms": 54, "thickness_A": 17.7, "surface_cell": {"a": 5.36, "b": 9.28, "gamma": 90.0}}}, "ground_state": {"method": "r²SCAN+U", "program": "dft", "energy_above_hull_meV_per_atom": 40, "magnetic_order": "antiferromagnetic", "kind_of_order_is_decided_in_this_method": false}, "notes_on_the_results": {"notes": ["The face is weakly bound and r²SCAN+U lacks long-range dispersion forces, so its surface energy may be too low.", "The remaining notes are on the crystal's structure and ground state.", "The magnetic order is undecided, since the lowest states are too close to rank with confidence.", "The gap depends on the order: in r²SCAN+U and on the same k-points, another state, with a net moment of 3.0 μB per formula unit, has a gap that is 0.07 eV narrower."]}, "run_times": {"this_property": ["The learned potential PET-OMat, first guess at the structure, which DFT may not use (18 atoms): 7 s on 4 vCPUs (Intel Xeon).", "The learned potential PET-OMat, screening and relaxations of candidate slabs, 7 runs: from 9 s (at most 96 atoms) to 4.2 min (at most 200 atoms, 1 face) on 16 vCPUs, summing to 18 min.", "r²SCAN+U relaxation in a fixed cell, 8 runs (spin-polarised, cell with vacuum): from 40 s (36 atoms, 6 k-points, 5 steps) to 17 min (216 atoms, 2 k-points, 14 steps) on 16 vCPUs (AMD EPYC), summing to 40 min.", "r²SCAN+U single point, 25 runs (spin-polarised): from 11 s (18 atoms, 54 k-points) to 29 min (216 atoms, 3 k-points, cell with vacuum) on 16 vCPUs (AMD EPYC), summing to 1.7 h.", "r²SCAN+U single point, 2 runs (18 atoms, spin-polarised): 34 s (48 k-points) and 36 s (40 k-points) on 4 vCPUs (AMD EPYC).", "r²SCAN+U single point, 3 runs (spin-polarised, cell with vacuum): from 27 min (144 atoms, 30 k-points) to 93 min (216 atoms, 18 k-points) on 32 vCPUs, summing to 2.8 h.", "r²SCAN+U single point with band energies, 4 runs (spin-polarised, cell with vacuum): from 88 s (54 atoms, 12 k-points, bands at 18 k-points) to 15 min (216 atoms, 3 k-points, bands at 9 k-points) on 16 vCPUs (AMD EPYC), summing to 29 min.", "r²SCAN+U single point with band energies (18 atoms, 30 k-points, bands at 1 k-point, spin-polarised): 23 s on 4 vCPUs (AMD EPYC).", "HSE06 single point with band energies (18 atoms, 30 k-points, bands at 3 k-points, spin-polarised): 75 s on 16 vCPUs (AMD EPYC).", "HSE06 single point, 3 runs (spin-polarised, cell with vacuum): from 1.9 min (36 atoms, 6 k-points) to 12 min (72 atoms, 4 k-points) on 16 vCPUs (AMD EPYC), summing to 21 min.", "Together these used 147 vCPU-hours.", "These runs were for 9 cuts of its faces together."]}}